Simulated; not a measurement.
{"formula": "TlCrF4", "space_group": "C2/c", "property": "Bader charges", "method": {"name": "r²SCAN+U (U = 1 eV on Cr), with Bader's analysis of the density", "program": "our DFT code", "known_error": "In our tests on over 100 crystals, our DFT code's and VASP's mean charges of an element differed by 0.01 e in the median, and by about 0.3 e at most, in perchlorates, where our DFT code's match a calculation with all the electrons."}, "notes": ["A Bader charge is not an oxidation state: in a salt it's usually smaller, and in an alloy it also counts how the atoms share the space.", "Our own script averages the atoms' charges, and gives any maximum of the density on a bond between two like atoms of a non-metal or metalloid to those atoms.", "The values leave out spin–orbit coupling.", "The remaining notes are on the crystal's structure and ground state.", "In our tests on five chlorides and bromides, the gap in r²SCAN with a U was up to 1.5 eV too narrow. We have tested no fluoride, whose gap may be several eV too narrow.", "r²SCAN+U can choose the wrong magnetic order, or give one to a crystal that really has none."], "caution": "The crystal's structure or ground state is in some doubt; see the notes after the results.", "values": {"mean_charges_e": {"Tl": 0.89, "Cr": 2.08, "F": -0.74}, "mean_basin_volumes_Å3": {"Tl": 26.9, "Cr": 7.5, "F": 13.3}}, "structure": {"cell": {"a": 13.883, "b": 5.204, "c": 5.223, "beta": 111.88}, "sites": [["Tl", "4e", 0, 0.2373, 0.25], ["Cr", "4c", 0.25, 0.25, 0], ["F", "8f", 0.1082, 0.3349, 0.8392], ["F", "8f", 0.2199, 0.0582, 0.2773]], "relaxed_in": "r²SCAN+U (U = 1 eV on Cr)", "starting_structure": "a calculated one, made by putting other elements into a structure from the Materials Project or the Crystallography Open Database and relaxing it with the learned potential PET-OMat"}, "ground_state": {"method": "r²SCAN+U", "program": "our DFT code", "energy_above_hull_meV_per_atom": 0, "magnetic_order": "antiferromagnetic"}, "notes_on_the_results": {"notes": ["The remaining notes are on the crystal's structure and ground state.", "In rougher runs, whose k-points may differ, another magnetic order lies only 2.5 meV per Cr above the one that is given, and has a gap in r²SCAN+U that is about 0.3 eV narrower."]}, "run_times": {"this_property": ["Our DFT code, r²SCAN+U single point with Bader charges (12 atoms, 200 k-points, spin-polarised): 30 s on 16 vCPUs (Intel Xeon)."]}}